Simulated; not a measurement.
{"formula": "Sr4MgFe3O12", "space_group": "Im-3m", "property": "magnetocrystalline anisotropy and orbital moments", "method": {"name": "r²SCAN with spin–orbit coupling, by second variation with a local stand-in for r²SCAN's exchange–correlation kernel in the spins' response", "program": "dft", "known_error": "On 20 ferromagnetic metals in our tests, given their measured structures and orders, it had the measured easy direction for 15 and the anisotropy constant within a factor of two for 10, but another order can reverse its sign."}, "notes": ["The finest k-mesh has 216 points, with 131 empty bands and a smearing of 0.1 eV.", "By its cubic symmetry the crystal has no anisotropy of second order.", "An element's sites are numbered as they come in the structure.", "The remaining notes are on the crystal's structure and ground state.", "r²SCAN+U can choose the wrong magnetic order, or give one to a crystal that really has none."], "caution": "The crystal's structure or ground state is in some doubt; see the notes after the results.", "structure": {"cell": {"a": 7.712}, "sites": [["Sr", "8c", 0.25, 0.25, 0.25], ["Mg", "2a", 0, 0, 0], ["Fe", "6b", 0, 0.5, 0.5], ["O", "12d", 0.25, 0, 0.5], ["O", "12e", 0.2645, 0, 0]], "relaxed_in": "r²SCAN+U (U = 2.5 eV on Fe)", "starting_structure": "a calculated one from the Alexandria database"}, "values": {"anisotropy_constant_MJ_per_m3": null}, "ground_state": {"method": "r²SCAN+U", "program": "dft", "energy_above_hull_meV_per_atom": 25, "magnetic_order": "ferromagnetic"}, "notes_on_the_results": {"notes": ["None of the figures below is given as a value, since it is an oxide or a halide that comes out as a metal, which is often false and then spoils the anisotropy.", "Spin–orbit coupling is added to the collinear state by second variation. In r²SCAN the spin moments within atomic spheres are Fe 2.71, O1 0.08, O2 0.14 μB. This calculation leaves out the U, so its moments and gap differ from the ground state's. The net spin moment gives μ₀M = 0.53 T.", "Orbital moments within atomic spheres, in second variation, with the spins along a, and positive where parallel to the atom's spin: Fe 0.004; O1 0.002; O2 0.002 μB.", "The remaining notes are on the crystal's structure and ground state.", "The crystal comes out as a metal with its U, which suits insulators: a U favours moments, and an order of charges or orbitals that would open a gap can be missed."]}, "run_times": {"this_property": ["r²SCAN single point with force-theorem magnetic anisotropy (20 atoms, 6×6×6 k-mesh, spin-polarised): 29 s on 16 vCPUs (AMD EPYC)."]}}